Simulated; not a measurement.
{"formula": "Cs2(N3)I", "space_group": "P4/mbm", "property": "orbital make-up of the electronic states", "method": {"name": "r²SCAN+rVV10, with Löwdin's projections of the states", "program": "our DFT code", "known_error": "In our tests on 61 crystals, our DFT code and VASP agreed within 0.05 eV on a centre and 1 point on a share nine times in ten, but another choice of orbitals often changes a share by 10 to 60% of itself, and typically moves a centre by 0.1 eV, or by 0.3 for an early metal's d and 0.7 for a metal's p."}, "notes": ["Our DFT code projects the states on free atoms' orbitals, made orthogonal by Löwdin's method, and our own script averages over energy, so counts and shares are approximate.", "A shell's centre is the mean energy of the middle 80% of its filled states, over all its element's atoms, and its marks are the means around their 10% and 90% points. Its count includes its share of the bonds, so a formally empty shell has one too.", "What a shell has below the lowest energy that is counted, as in the 2s bands of N, O and F, is left out, so its count can be short.", "Energies are from the valence-band top, and states are counted down to −12 eV, or −17 for Cs 5p. A shell may have gaps between its marks, so its centre is a mean and needn't be a level. Weight in a distant band can pull a mark far out, and the centre too.", "The shares of the highest filled and the lowest empty state are means over any states that are degenerate with them. Those within 0.3 eV can differ, since a flatter band nearby can outweigh that state.", "The empty d shell of Cs isn't projected on, so the other atoms' shares take in part of that weight.", "These states are calculated without spin–orbit coupling, which would split Cs 5p and I 5p.", "The remaining notes are on the crystal's structure and ground state.", "r²SCAN makes azides too stable beside N₂. So an azide can seem stable though the real one would release energy by giving off N₂.", "The gap in r²SCAN+rVV10 is typically 20 to 30% too narrow, by our tests.", "With spin–orbit coupling a gap in r²SCAN+rVV10 is usually too narrow, so it needn't be nearer the real one than the gap without."], "caution": "Some of these results are doubtful; see the notes after them.", "values": {"filled_shells": {"Cs 5p": {"electrons_per_atom": 6.0, "centre_eV": -7.13, "lower_mark_eV": -7.7, "upper_mark_eV": -6.3}, "N 2p": {"electrons_per_atom": 3.3, "centre_eV": -3.77, "lower_mark_eV": -7.0, "upper_mark_eV": -0.1}, "I 5p": {"electrons_per_atom": 5.7, "centre_eV": -0.7, "lower_mark_eV": -1.1, "upper_mark_eV": -0.2}}, "shares_within_0.3_eV_of_the_valence_band_top_percent": {"N 2p": 79, "I 5p": 18, "the rest": 3}, "shares_within_0.3_eV_of_the_conduction_band_bottom_percent": {"N 2p": 34, "the rest": 66}, "shares_of_the_highest_filled_state_percent": {"N 2p": 98, "the rest": 2}, "shares_of_the_lowest_empty_state_percent": {"N 2p": 34, "the rest": 66}}, "structure": {"cell": {"a": 6.471, "c": 8.374}, "sites": [["Cs", "4e", 0, 0, 0.2606], ["N", "2c", 0, 0.5, 0.5], ["N", "4h", 0.1287, 0.6287, 0.5], ["I", "2d", 0, 0.5, 0]], "relaxed_in": "r²SCAN+rVV10", "starting_structure": "a calculated one from the Alexandria database"}, "ground_state": {"method": "r²SCAN+rVV10", "program": "our DFT code", "energy_above_hull_meV_per_atom": 0, "magnetic_order": "none"}, "notes_on_the_results": {"notes": ["The highest energy at which Cs 5p holds most of the states is −6.65 eV, and the next band begins 0.15 eV above that.", "The rest of the states lies in shells that aren't named, such as most elements' outer s, or in no orbital, as between the atoms. At the conduction-band bottom it is so large that the named shells are a poor description. Most metals' empty p shells aren't projected on, so their neighbours' counts and shares take in part of that weight."]}, "run_times": {"this_property": ["Our DFT code, r²SCAN+rVV10 single point with density of states (12 atoms, 48 k-points, 567-point k-mesh for the density of states): 7 s on 16 vCPUs (AMD EPYC)."]}}